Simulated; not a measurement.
{"formula": "LaMg2Au2Ge2", "space_group": "R-3m", "property": "Mössbauer parameters", "of": {"nucleus": "197Au"}, "method": {"name": "r²SCAN", "program": "dft", "known_error": "Those of linear gold(I) were 11 to 38% too small, and those of square-planar gold(III) up to 1.9 mm/s off, most of all where the measured one is near zero."}, "notes": ["Spin–orbit coupling is left out, which can move the gradients at and beside Au. In our tests it moved some heavy elements' by next to nothing, and Bi's in Bi₂Se₃ by over half.", "The line was fitted to shifts from −1.47 to +2.45 mm/s, so one outside that range may be further off."], "values": {"sites": {"Au": {"isomer_shift_mm_per_s": null, "quadrupole_splitting_mm_per_s": 1.32, "Vzz_1e21_V_per_m2": 12.4, "asymmetry": 0, "Vzz_axis": "along c"}}}, "structure": {"cell": {"a": 4.443, "c": 24.901}, "sites": [["La", "3a", 0, 0, 0], ["Mg", "6c", 0, 0, 0.139], ["Au", "6c", 0, 0, 0.4355], ["Ge", "6c", 0, 0, 0.2587]], "relaxed_in": "r²SCAN", "starting_structure": "a calculated one from the Alexandria database"}, "ground_state": {"method": "r²SCAN", "program": "dft", "energy_above_hull_meV_per_atom": 47, "magnetic_order": "none"}, "notes_on_the_results": {"notes": ["The parameters are for atoms at rest. Velocities are for the γ ray of 77.3 keV. The splitting has the sign of eQVzz, for the ground level's tabulated quadrupole moment Q of +547 mb (Stone, IAEA, INDC(NDS)-0833, 2021).", "At Au the isomer shift comes out as +2.85 mm/s.", "By Löwdin's projections in the DFT code, Au's d orbitals hold 9.68 electrons, and dxy + dx²−y² − (dxz + dyz)/2 − dz² is −0.06, with z along the axis of Vzz. These counts move charge from anions to cations, so they compare only between sites with like neighbours, and to about 0.03 electron. A positive imbalance makes Vzz more positive, but uneven p orbitals, which aren't counted, often outweigh it.", "The isomer shift is against a source in Pt, from the density at the nucleus by a straight line that is fitted to the measured shifts of 12 sites. It misses those by nearly a fifth of their range, so the shift isn't given as a value."]}, "run_times": {"this_property": ["r²SCAN single point with electric field gradients (7 atoms, 3,200 k-points): 1.9 min on 4 vCPUs (Intel Xeon).", "r²SCAN single point with electric field gradients on a coarser k-mesh as a check (7 atoms, 1,372 k-points): 47 s on 4 vCPUs (Intel Xeon).", "r²SCAN single point (7 atoms, 722 k-points): 23 s on 4 vCPUs (AMD EPYC).", "Together these used 12 vCPU-minutes."]}}